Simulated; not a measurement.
{"formula": "Sr2PbO4", "space_group": "Pbam", "property": "infrared spectrum", "method": {"name": "r²SCAN, from the harmonic vibrations at Γ and the Born charges", "program": "dft", "known_error": "In our tests of r²SCAN on 200 measured infrared and Raman lines of 41 crystals, half of the frequencies were within 1.6% and nine in ten within 7%, soft ones worst, but no intensity was compared with a measurement."}, "notes": ["By symmetry, the optical modes are 6Ag + 6B1g + 3B2g + 3B3g, seen in Raman spectra alone; 3B1u + 7B2u + 7B3u, seen in infrared spectra alone; and 4Au, seen in neither.", "Only a few kinds of bond are examined in naming a mode's motion, so it may also stretch others.", "The lines are at their harmonic, transverse frequencies. Stability away from Γ wasn't calculated. Intensities are areas, averaged over directions and for a mole of the formula as it's written. A relative one has the largest as 100, and is null where symmetry forbids the line. Brackets give the direction of the field that is absorbed. Only the main shares of the kinetic energy are given.", "The values leave out spin–orbit coupling.", "The remaining notes are on the crystal's structure and ground state.", "The gap in r²SCAN is typically 20 to 30% too narrow, by our tests."], "caution": "The crystal's structure or ground state is in some doubt; see the notes after the results.", "values": {"infrared_active_lines": 17, "strongest_line_cm-1": 254, "its_intensity_km_per_mol": 1464, "total_intensity_km_per_mol": 4218, "highest_polar_longitudinal_frequency_cm-1": 557, "lines": [{"frequency_cm-1": 69, "symmetry": "Au", "relative_intensity": null, "raman_active": false, "kinetic_energy": "Pb 96%"}, {"frequency_cm-1": 83, "symmetry": "B2u (∥ b)", "relative_intensity": 0, "raman_active": false, "kinetic_energy": "Pb 78%"}, {"frequency_cm-1": 85, "symmetry": "B2g", "relative_intensity": null, "raman_active": true, "kinetic_energy": "Sr 91%"}, {"frequency_cm-1": 96, "symmetry": "B3u (∥ a)", "relative_intensity": 0, "raman_active": false, "kinetic_energy": "Pb 50%, Sr 46%"}, {"frequency_cm-1": 98, "symmetry": "B1u (∥ c)", "relative_intensity": 2, "raman_active": false, "kinetic_energy": "Pb 50%, Sr 46%"}, {"frequency_cm-1": 99, "symmetry": "Ag", "relative_intensity": null, "raman_active": true, "kinetic_energy": "Sr 89%"}, {"frequency_cm-1": 119, "symmetry": "B3u (∥ a)", "relative_intensity": 1, "raman_active": false, "kinetic_energy": "Sr 44%, Pb 44%"}, {"frequency_cm-1": 119, "symmetry": "B3g", "relative_intensity": null, "raman_active": true, "kinetic_energy": "Sr 100%"}, {"frequency_cm-1": 121, "symmetry": "Au", "relative_intensity": null, "raman_active": false, "kinetic_energy": "Sr 100%"}, {"frequency_cm-1": 151, "symmetry": "Ag", "relative_intensity": null, "raman_active": true, "kinetic_energy": "Sr 97%"}, {"frequency_cm-1": 151, "symmetry": "B1g", "relative_intensity": null, "raman_active": true, "kinetic_energy": "Sr 93%"}, {"frequency_cm-1": 153, "symmetry": "B2u (∥ b)", "relative_intensity": 8, "raman_active": false, "kinetic_energy": "Sr 58%, Pb 37%"}, {"frequency_cm-1": 161, "symmetry": "B3u (∥ a)", "relative_intensity": 6, "raman_active": false, "kinetic_energy": "Sr 62%, Pb 33%"}, {"frequency_cm-1": 210, "symmetry": "B1g", "relative_intensity": null, "raman_active": true, "kinetic_energy": "Sr 100%"}, {"frequency_cm-1": 216, "symmetry": "B2u (∥ b)", "relative_intensity": 8, "raman_active": false, "kinetic_energy": "Sr 84%"}, {"frequency_cm-1": 228, "symmetry": "Ag", "relative_intensity": null, "raman_active": true, "kinetic_energy": "O 90%"}, {"frequency_cm-1": 239, "symmetry": "B3g", "relative_intensity": null, "raman_active": true, "kinetic_energy": "O 100%", "motion": "stretches Pb–O"}, {"frequency_cm-1": 241, "symmetry": "B2g", "relative_intensity": null, "raman_active": true, "kinetic_energy": "O 100%", "motion": "stretches Pb–O"}, {"frequency_cm-1": 243, "symmetry": "B1g", "relative_intensity": null, "raman_active": true, "kinetic_energy": "O 97%"}, {"frequency_cm-1": 254, "symmetry": "B1u (∥ c)", "relative_intensity": 100, "raman_active": false, "kinetic_energy": "O 87%", "motion": "stretches Pb–O"}, {"frequency_cm-1": 258, "symmetry": "Au", "relative_intensity": null, "raman_active": false, "kinetic_energy": "O 96%", "motion": "stretches Pb–O"}, {"frequency_cm-1": 283, "symmetry": "B2u (∥ b)", "relative_intensity": 20, "raman_active": false, "kinetic_energy": "O 71%, Pb 20%"}, {"frequency_cm-1": 305, "symmetry": "B3u (∥ a)", "relative_intensity": 26, "raman_active": false, "kinetic_energy": "O 89%"}, {"frequency_cm-1": 314, "symmetry": "B3u (∥ a)", "relative_intensity": 39, "raman_active": false, "kinetic_energy": "O 92%"}, {"frequency_cm-1": 332, "symmetry": "Ag", "relative_intensity": null, "raman_active": true, "kinetic_energy": "O 95%"}, {"frequency_cm-1": 335, "symmetry": "B2g", "relative_intensity": null, "raman_active": true, "kinetic_energy": "O 91%"}, {"frequency_cm-1": 336, "symmetry": "B3g", "relative_intensity": null, "raman_active": true, "kinetic_energy": "O 100%"}, {"frequency_cm-1": 343, "symmetry": "B2u (∥ b)", "relative_intensity": 26, "raman_active": false, "kinetic_energy": "O 90%", "motion": "stretches Pb–O"}, {"frequency_cm-1": 347, "symmetry": "Au", "relative_intensity": null, "raman_active": false, "kinetic_energy": "O 100%"}, {"frequency_cm-1": 348, "symmetry": "B1u (∥ c)", "relative_intensity": 9, "raman_active": false, "kinetic_energy": "O 94%"}, {"frequency_cm-1": 387, "symmetry": "Ag", "relative_intensity": null, "raman_active": true, "kinetic_energy": "O 100%", "motion": "stretches Pb–O"}, {"frequency_cm-1": 388, "symmetry": "B3u (∥ a)", "relative_intensity": 18, "raman_active": false, "kinetic_energy": "O 94%"}, {"frequency_cm-1": 408, "symmetry": "B1g", "relative_intensity": null, "raman_active": true, "kinetic_energy": "O 100%"}, {"frequency_cm-1": 414, "symmetry": "B2u (∥ b)", "relative_intensity": 0, "raman_active": false, "kinetic_energy": "O 99%"}, {"frequency_cm-1": 460, "symmetry": "B1g", "relative_intensity": null, "raman_active": true, "kinetic_energy": "O 99%"}, {"frequency_cm-1": 492, "symmetry": "B2u (∥ b)", "relative_intensity": 23, "raman_active": false, "kinetic_energy": "O 93%", "motion": "stretches Pb–O"}, {"frequency_cm-1": 512, "symmetry": "Ag", "relative_intensity": null, "raman_active": true, "kinetic_energy": "O 100%", "motion": "stretches Pb–O"}, {"frequency_cm-1": 530, "symmetry": "B1g", "relative_intensity": null, "raman_active": true, "kinetic_energy": "O 97%", "motion": "stretches Pb–O"}, {"frequency_cm-1": 533, "symmetry": "B3u (∥ a)", "relative_intensity": 0, "raman_active": false, "kinetic_energy": "O 90%", "motion": "stretches Pb–O"}]}, "structure": {"cell": {"a": 6.168, "b": 10.132, "c": 3.512}, "sites": [["Sr", "4g", 0.0742, 0.3191, 0], ["Pb", "2b", 0, 0, 0.5], ["O", "4g", 0.2247, 0.0508, 0], ["O", "4h", 0.1329, 0.8072, 0.5]], "relaxed_in": "r²SCAN", "starting_structure": "a measured one from the Crystallography Open Database"}, "ground_state": {"method": "r²SCAN", "program": "dft", "energy_above_hull_meV_per_atom": 0, "magnetic_order": "none"}, "notes_on_the_results": {"notes": ["The Born charges, as means over directions and each element's atoms, are 2.47 for Sr, 3.84 for Pb and −2.19 for O. A line's dipole needn't follow from the mean Born charges, since their principal values run from 2.86 to 5.10 for Pb and from −2.60 to −1.78 for O.", "The remaining notes are on the crystal's structure and ground state.", "Learned potentials relaxed some other structures of this formula and put them higher, and DFT didn't calculate them, so one may still be lower."]}, "run_times": {"this_property": ["r²SCAN DFPT Γ-point phonons, permittivity and Born charges with their ground state (14 atoms, 72 k-points, further k-points of its own for the field's response): 40 s on 16 vCPUs (AMD EPYC)."]}}